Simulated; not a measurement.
{"property": "the formation energy and dipole of a step, from a vicinal face", "crystal": "TiN, in the rock salt structure", "terrace": "N-ended (111)", "step": "the open step along [11-2]", "vicinal_face": "(243)", "PBEsol_sizes_ang": {"terraces' width": 8.93, "step's period": 5.16, "step's height": 2.43}, "series": ["The open step along [11-2] on N-ended TiN(111), by the terraces' width", "The open step along [11-2] between N-ended (111) terraces, on the (243) faces of rock salt crystals, by the crystal"], "method": "Plane-wave PAW DFT in VASP 6.6.1, in r²SCAN+rVV10, PBEsol, RPBE and LDA, with the datasets N and Ti_pv (made for PBE), a cutoff of 500 eV and 0.3 eV of first-order Methfessel–Paxton smearing, from which the energies are extrapolated to none. In rVV10, b is 11.95. PBEsol relaxed the atoms, keeping their symmetry, until no force passed 0.009 eV/Å, with rough real-space projectors and 15 k-points in the whole zone. Each method's energy is a single point on that structure, stretched to the method's own bulk lattice, on 80 k-points in PBEsol and as dense a mesh in the others. Each slab's energy includes a small correction for the truncation of its Ewald sum. The runs have no spin. There is no spin–orbit, zero-point or thermal term. No reconstruction was tried, though some real faces and edges have one.", "definitions": "A vicinal face is a regular staircase of terraces and steps, each one layer high. The step's energy is the face's energy less that of its terraces, for each period or length of step, so it includes the steps' interaction at this spacing. The terraces' part is read from a straight line through the energies of relaxed flat slabs of 3 to 11 layers, whose single points have 1369 k-points, at as many Ti atoms for the area projected on the terrace. That fit, and the mean that gives the terrace's work function, weight the thicker slabs more. The edge can end at different rows of atoms, and 2 such endings are given, from the lowest in PBEsol up. Each is the one that lacks fewest neighbours for its composition, of those in which each of the layer's planes ends in a whole row. Compositions that are off by 1.5 atoms or more in each period weren't tried, nor edges with a singly bonded atom. No edge with partly filled rows or swapped atoms was tried. An edge with more or less N has an energy that depends on the chemical potentials. It's given midway between the limits that the pure elements set at 0 K (with N as N₂ gas), and at each limit, though other compounds may narrow that range. This terrace's planes have each element in turn, and a layer is one of each. Its surface energy is given at the midway potentials too, where its other ending may be the lower. The dipole is the fall in the work function from the flat terrace's, times the face's area for each period of step and the vacuum's permittivity, and is positive with its positive end outward. Each slab was cut from the bulk crystal with a centre of inversion, so that its two faces are alike, and no atom is held. Lengths are in Å, and atoms are listed from the outermost in. Neighbours are those within 2.53 Å as cut. An atom's move and the mean change in its distances to them are from the slab as cut. Its d centre is the mean energy of its filled d states, relative to the Fermi level.", "known_errors": "This method missed our check against 13 measured step energies, some of which are free energies at high temperature. r²SCAN+rVV10's median error was 17% (PBEsol 11%, LDA 14%, RPBE 41%), within our mark of 20%, but only 61% of clearly different pairs came in the right order, where we asked for 80%. Its eight values on Cu, Ag, Pt and Pb were all within 20%, and two on TiN(100) within 31%. On Nb(110) it was five times the measured value, whose surface probably held oxygen. Its dipoles were 28% under the measured one on Cu(111), and 76% under on Pt(111). In PBEsol tests, steps' energies on Cu(111), Cu(100), Ru(0001), Mo(110) and Ir(111) stayed within ±1.5% in slabs 16 to 24 Å thick. Al's were up to 17% higher at 18 Å than at 24 Å with a denser k-mesh and wider smearing, and their dipoles were up to 3.5 times as large, or of the other sign. From 24 to 36 Å, four of Al's then stayed within ±3%, though their dipoles still moved by 10 to 28%. One on Ir(110) varied by ±9% from 18 to 30 Å, one on Pb(100) by ±10% from 18 to 24 Å, and one on Pb(111) by ±13% from 18 to 36 Å. On wide terraces of Cu and Ag, a k-mesh 1.7 times as dense each way moved them by 1 to 3%. Relaxing in each method moved those on Cu, Ru, Mo and TiN(100) by at most 0.5%. None of 13 steps found a lower structure when shaken in a cell twice as long.", "endings": [{"ending": "the first, in which the atom with fewest neighbours is N, with 3, and each period has 1 fewer N atom than the crystal and its terraces would have", "step_energy_meV_per_period": {"r²SCAN+rVV10": -1110, "PBEsol": -1738, "RPBE": -1530, "LDA": -1804}, "step_energy_meV_per_ang": {"r²SCAN+rVV10": -214.1, "PBEsol": -336.9, "RPBE": -291.8, "LDA": -352.3}, "agreement": "The methods agree on its sign, and their range is 45% of their mean.", "step_energy_at_the_Ti-rich_limit_meV_per_period": {"r²SCAN+rVV10": -3156, "PBEsol": -3681, "RPBE": -3064, "LDA": -3982}, "step_energy_at_the_N-rich_limit_meV_per_period": {"r²SCAN+rVV10": 935, "PBEsol": 206, "RPBE": 5, "LDA": 374}, "changes_in_PBEsol's_energy_per_period_in_numerical_checks": {"a slab about 13 Å thick in place of 18": "-31 meV (2%)", "a k-mesh about 1.25 times as coarse each way": "+1 meV (0%)", "the two flat slabs of the nearest thicknesses in place of the line through all": "-12 meV (1%)"}, "trial_with_spin": "In r²SCAN+rVV10, on the relaxation's k-mesh and begun with 1 μB on each transition-metal atom, the thinner slab kept no moment over 0.05 μB.", "vicinal_face's_surface_energy_J_per_m2": {"r²SCAN+rVV10": 3.05, "PBEsol": 3.131, "RPBE": 2.343, "LDA": 3.446}, "vicinal_face's_work_function_eV": {"r²SCAN+rVV10": 5.11, "PBEsol": 5.09, "RPBE": 4.89, "LDA": 5.37}, "step_dipole_debye_per_period": {"r²SCAN+rVV10": 2.671, "PBEsol": 2.465, "RPBE": 2.517, "LDA": 2.423}, "change_in_PBEsol's_dipole_on_the_thinner_slab": "-0.023 debye (1%)", "in_PBEsol": {"missing_neighbours_per_period_beyond_the_terraces'": 0.0, "fall_in_the_step's_energy_by_relaxation_meV_per_period": -2402, "slab": {"face": "(243)", "atoms": {"N": 46, "Ti": 42}, "thickness_in_the_terrace's_layers": 7.0, "cell_ang": [[5.157, 0.0, 0.0], [-1.719, 9.258, 0.0], [0.0, 0.0, 29.6]], "upper_face's_atoms_that_lack_neighbours": ["N at 0.42 9.44 23.39; 3 neighbours; moved by -0.01 +0.26 -0.21; bonds -8.3%", "N at 2.96 7.90 23.04; 3 neighbours; moved by -0.05 +0.16 -0.16; bonds -9.6%", "N at 0.41 6.39 22.68; 3 neighbours; moved by -0.02 +0.08 -0.14; bonds -9.5%", "Ti at 1.39 1.72 22.55; 4 neighbours; moved by +0.10 +0.04 -0.26; bonds -7.7%; d centre -3.69 eV", "Ti at 3.75 0.15 22.36; 5 neighbours; moved by -0.12 -0.09 -0.07; bonds -3.8%; d centre -3.67 eV", "N at 3.02 4.92 22.24; 3 neighbours; moved by +0.01 +0.05 -0.18; bonds -9.6%", "N at 0.48 3.38 21.91; 4 neighbours; moved by +0.05 -0.05 -0.12; bonds -3.9%", "N at 2.98 2.00 21.55; 5 neighbours; moved by -0.03 +0.01 -0.09; bonds -1.9%"]}}}, {"ending": "the second, in which the atom with fewest neighbours is N, with 2, and each period has no excess of either element", "step_energy_meV_per_period": {"r²SCAN+rVV10": 1085, "PBEsol": 960, "RPBE": 781, "LDA": 1029}, "step_energy_meV_per_ang": {"r²SCAN+rVV10": 209.2, "PBEsol": 186.1, "RPBE": 149.0, "LDA": 201.0}, "agreement": "The methods agree on its sign, and their range is 32% of their mean.", "changes_in_PBEsol's_energy_per_period_in_numerical_checks": {"a slab about 13 Å thick in place of 18": "-9 meV (1%)", "a k-mesh about 1.25 times as coarse each way": "+1 meV (0%)", "the two flat slabs of the nearest thicknesses in place of the line through all": "-4 meV (0%)"}, "trial_with_spin": "In r²SCAN+rVV10, on the relaxation's k-mesh and begun with 1 μB on each transition-metal atom, the thinner slab kept no moment over 0.05 μB.", "vicinal_face's_surface_energy_J_per_m2": {"r²SCAN+rVV10": 3.779, "PBEsol": 4.036, "RPBE": 3.093, "LDA": 4.41}, "vicinal_face's_work_function_eV": {"r²SCAN+rVV10": 6.58, "PBEsol": 6.46, "RPBE": 6.25, "LDA": 6.74}, "step_dipole_debye_per_period": {"r²SCAN+rVV10": 0.788, "PBEsol": 0.728, "RPBE": 0.744, "LDA": 0.71}, "change_in_PBEsol's_dipole_on_the_thinner_slab": "+0.005 debye (1%)", "in_PBEsol": {"missing_neighbours_per_period_beyond_the_terraces'": 2.0, "fall_in_the_step's_energy_by_relaxation_meV_per_period": -788, "slab": {"face": "(243)", "atoms": {"N": 47, "Ti": 41}, "thickness_in_the_terrace's_layers": 6.8, "cell_ang": [[5.157, 0.0, 0.0], [-1.719, 9.258, 0.0], [0.0, 0.0, 30.0]], "upper_face's_atoms_that_lack_neighbours": ["N at 3.48 0.81 23.79; 2 neighbours; moved by +0.04 +0.17 -0.20; bonds -14.9%", "N at -0.91 8.72 23.42; 3 neighbours; moved by -0.05 +0.26 -0.18; bonds -9.6%", "N at 1.71 7.20 23.04; 3 neighbours; moved by -0.01 +0.17 -0.17; bonds -9.5%", "Ti at -0.15 1.05 22.94; 5 neighbours; moved by -0.15 +0.09 +0.12; bonds -1.9%; d centre -3.16 eV", "N at -0.85 5.72 22.65; 3 neighbours; moved by +0.01 +0.13 -0.17; bonds -9.6%", "N at 1.74 4.25 22.24; 3 neighbours; moved by +0.02 +0.10 -0.19; bonds -9.5%", "N at 4.36 2.74 21.85; 4 neighbours; moved by +0.06 +0.03 -0.19; bonds -4.9%", "N at 1.71 1.32 21.48; 5 neighbours; moved by -0.01 +0.04 -0.16; bonds +0.5%"]}}}], "terrace's_surface_energy_J_per_m2": {"r²SCAN+rVV10": 3.543, "PBEsol": 3.849, "RPBE": 2.943, "LDA": 4.207}, "terrace's_work_function_eV": {"r²SCAN+rVV10": 7.19, "PBEsol": 7.03, "RPBE": 6.82, "LDA": 7.31}, "crystal's_formation_energy_eV_per_formula_unit": {"r²SCAN+rVV10": -4.09, "PBEsol": -3.89, "RPBE": -3.07, "LDA": -4.36}, "bulk_lattices_ang": {"r²SCAN+rVV10": {"a": 4.235}, "PBEsol": {"a": 4.211}, "RPBE": {"a": 4.28}, "LDA": {"a": 4.181}}, "doubts": ["Some of these results are doubtful; see the notes after them."], "notes_on_the_results": {"doubts": ["Of the first ending: The single points leave forces of up to 0.36 eV/Å in RPBE, so relaxing further in that method would change the energy more than usual.", "Of the second ending: The single points leave forces of up to 0.45 eV/Å in r²SCAN+rVV10 and 0.59 eV/Å in RPBE, so relaxing further in those methods would change the energy more than usual. A distance between neighbours changes by 16% as the (243) slab relaxes, so its energy may include a rearrangement that the flat slabs can't make.", "The energy is negative in r²SCAN+rVV10, PBEsol, RPBE and LDA, by which the unreconstructed terrace may be unstable against forming steps."]}, "run_times": ["r²SCAN+rVV10 fit of a bulk lattice, in VASP, 2 runs (2 atoms): 189 to 1,588 s each on 16 vCPUs (AMD EPYC).", "PBEsol fit of a bulk lattice, in VASP, 2 runs (2 atoms): 48 to 453 s each on 16 vCPUs (AMD EPYC).", "RPBE fit of a bulk lattice, in VASP, 2 runs (2 atoms): 60 to 341 s each on 16 vCPUs (AMD EPYC).", "LDA fit of a bulk lattice, in VASP, 2 runs (2 atoms): 68 to 409 s each on 16 vCPUs (AMD EPYC).", "PBEsol relaxation of a slab, in VASP, 4 runs (64 to 88 atoms): 2,626 to 5,972 s each on 32 vCPUs (AMD EPYC).", "r²SCAN+rVV10 single point of a slab, in VASP, 4 runs (64 to 88 atoms): 793 to 18,144 s each on 32 vCPUs (AMD EPYC, Intel Xeon).", "PBEsol relaxation of a slab, in VASP, 9 runs (7 to 23 atoms): 176 to 2,213 s each on 16 vCPUs (AMD EPYC, Intel Xeon).", "r²SCAN+rVV10 single point of a slab, in VASP, 10 runs (7 to 23 atoms): 245 to 2,651 s each on 16 vCPUs (AMD EPYC).", "r²SCAN+rVV10 fit of a bond length, in VASP (2 atoms): 509 s on 16 vCPUs (AMD EPYC).", "PBEsol single point of a slab, in VASP, 6 runs (64 to 88 atoms): 3,694 to 7,146 s each on 32 vCPUs (AMD EPYC, Intel Xeon).", "PBEsol single point of a slab, in VASP, 10 runs (7 to 23 atoms): 128 to 1,113 s each on 16 vCPUs (AMD EPYC, Intel Xeon).", "PBEsol fit of a bond length, in VASP (2 atoms): 61 s on 16 vCPUs (AMD EPYC).", "RPBE single point of a slab, in VASP, 2 runs (88 atoms): 7,584 to 9,299 s each on 32 vCPUs (AMD EPYC).", "RPBE single point of a slab, in VASP, 13 runs (7 to 23 atoms): 121 to 1,559 s each on 16 vCPUs (AMD EPYC, Intel Xeon).", "RPBE fit of a bond length, in VASP (2 atoms): 78 s on 16 vCPUs (AMD EPYC).", "LDA single point of a slab, in VASP, 2 runs (88 atoms): 7,422 to 9,326 s each on 32 vCPUs (AMD EPYC).", "LDA single point of a slab, in VASP, 10 runs (7 to 23 atoms): 123 to 1,494 s each on 16 vCPUs (AMD EPYC).", "LDA fit of a bond length, in VASP (2 atoms): 56 s on 16 vCPUs (AMD EPYC)."]}